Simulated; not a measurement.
{"subject": "Segregation of Ti to the coincidence interface of Ru(0001) with β-Si3N4(0001)", "series": ["Guests at the coincidence interface of Ru(0001) with β-Si3N4(0001), in which the guest changes", "Ti at the interfaces of Ru (hcp), in which the other material or the faces that meet changes"], "method": "Plane-wave PAW r²SCAN, at a cutoff of 510 eV, with no spin–orbit coupling, zero-point energy or entropy. The periodic cell has 318 sites and one guest for every 1.58 nm² of the interface, 13.5 Å from its images. Its size is fixed, and its second interface, whose atoms are held, is 12.5 Å away across the Ru. The learned potential PET-MAD proposed forms at the interface from 99 starts. r²SCAN relaxed 19 of those forms, mostly the likeliest to be lowest. The perfect crystal, in a cell of 96 sites, was searched likewise. The starts had the guest both on sites and in holes, and an atom that it replaces goes to the perfect crystal. A guest beside a vacancy wasn't tried, and a large one may lie lower there. Nor was it tried on the sites of the Si3N4 or inside that, where it may lie lower. Relaxations ran to 0.015 eV/Å, looser than the program's default, on 2 k-points with a Gaussian smearing of 0.25 eV. Each energy is a single point on 16 k-points, at a smearing of 0.15 eV, with a search for lower electronic states, extrapolated to no smearing. In those the program solves a few k-points and interpolates to the rest, which isn't its default, and the search's trials take a coarser mesh. The other cells' meshes are about as dense. The other methods are such single points on r²SCAN's lowest structures, scaled to their own volume of Ru: PBEsol (480 eV, lengths × 0.9954) and RPBE (480 eV, lengths × 1.0116). Neighbours are an element's atoms up to 1.25 times as far as its nearest. A segregation energy is a form's energy less that of the guest's lowest form in the perfect crystal, so a negative one means that the interface binds it. Whether the guest would dissolve or precipitate isn't tested.", "known_errors": "In our tests on 6 cases at interfaces, twice the area moved the lowest segregation energy by 0.04 eV on average (8% of the mean size, and at most 0.11 eV), and the change in the work of separation by 0.07 eV on average (8% of the mean size, and at most 0.18 eV). Harder searches on other potentials found a form over 0.05 eV lower, in the bulk or at the interface, in none of 20 random cases, and on the faces in 4 of 20. None of those tests had a compound wire or SiO2. ", "lab_check": "Too few measurements could be compared to pass or fail our segregation energies at interfaces. Against the only one, a loosely measured enthalpy at Al's interface with Al₂O₃, r²SCAN bound the guest too weakly, by 57% of the measured size.", "clean_interface": {"method": "r²SCAN", "surface_cells_of_wire_and_partner": [25, 3], "angle_between_their_shortest_lattice_vectors_deg": 30.0, "wire_strain_percent": 0, "partner_principal_strains_percent": [2.6, 2.6], "wire_thickness_A": 12.5, "partner_thickness_A": 12.0, "wire_atoms_in_a_full_layer": 25, "wire_atoms_added_at_the_interface": 0, "wires_outer_layers": [{"atoms": 25, "spacing_from_the_partners_first_layer_A": 2.01}], "pairs_across_the_interface": {"Ru-N": {"shortest_A": 2.09, "within_2.6_A": {"pairs_per_nm2": 11.4, "mean_A": 2.26}}, "Ru-Si": {"shortest_A": 2.3, "within_3.08_A": {"pairs_per_nm2": 17.1, "mean_A": 2.69}}}, "work_of_separation_J_m2": 2.63, "work_of_parting_one_layer_within_the_wire_J_m2": 5.14, "found_by": "learned potentials' searches over translations and the number of the wire's atoms, with the lowest forms relaxed in r²SCAN. The orientation and termination were chosen, and the interface was kept sharp."}, "in_the_perfect_crystal": [{"form": "in place of Ru", "r²SCAN": {"site_without_the_guest": {"neighbours": "12 Ru at a mean 2.67 Å", "Voronoi_volume_A3": 13.5}, "guest_to_neighbours_A": {"Ru": [2.66, 2.66, 2.66, 2.66, 2.66, 2.66, 2.72, 2.73, 2.73, 2.73, 2.73, 2.73]}, "guest_Voronoi_volume_A3": 13.8, "largest_move_of_the_host_A": 0.02, "guest_Bader_charge_e": 1.46}}], "at_the_interface": [{"form": "in place of Ru, 1.0 Å from the plane", "such_places_per_nm2": 1.89, "r²SCAN": {"site_without_the_guest": {"neighbours": "1 N at a mean 2.15 Å and 9 Ru at a mean 2.68 Å", "Voronoi_volume_A3": 14.2}, "guest_off_that_site_A": 0.32, "guest_to_neighbours_A": {"N": [2.0], "Ru": [2.62, 2.68, 2.72, 2.77, 2.78, 2.82, 2.86, 2.9, 2.9]}, "guest_Voronoi_volume_A3": 15.0, "largest_move_of_the_host_A": 0.1, "guest_Bader_charge_e": 1.57, "segregation_energy_eV": -1.19}}, {"form": "in place of Ru, 0.9 Å from the plane", "such_places_per_nm2": 1.89, "r²SCAN": {"site_without_the_guest": {"neighbours": "1 N at a mean 2.19 Å and 9 Ru at a mean 2.68 Å", "Voronoi_volume_A3": 14.1}, "guest_to_neighbours_A": {"N": [2.03], "Ru": [2.63, 2.68, 2.74, 2.75, 2.78, 2.78, 2.79, 2.81, 2.83]}, "guest_Voronoi_volume_A3": 14.6, "largest_move_of_the_host_A": 0.08, "guest_Bader_charge_e": 1.56, "segregation_energy_eV": -1.06}}, {"form": "interstitial, 1.2 Å from the plane, towards the Si3N4", "such_places_per_nm2": 1.89, "r²SCAN": {"nearest_site_of_the_clean_cell_A": 2.34, "guest_to_neighbours_A": {"N": [2.13, 2.19, 2.31, 2.59], "Ru": [2.44, 2.77], "Si": [2.7, 2.77, 2.94, 3.02, 3.04, 3.09]}, "guest_Voronoi_volume_A3": 13.5, "largest_move_of_the_host_A": 0.43, "guest_Bader_charge_e": 1.66, "segregation_energy_eV": -1.0}}, {"form": "in place of Ru, 1.0 Å from the plane", "such_places_per_nm2": 0.63, "r²SCAN": {"site_without_the_guest": {"neighbours": "9 Ru at a mean 2.62 Å and 4 N at a mean 3.22 Å", "Voronoi_volume_A3": 15.0}, "guest_off_that_site_A": 0.58, "guest_to_neighbours_A": {"N": [2.56, 2.85, 2.86, 2.86], "Ru": [2.63, 2.64, 2.64, 2.77, 2.77, 2.78, 2.99, 2.99, 3.0], "Si": [3.3, 3.3, 3.31, 3.99, 3.99, 3.99]}, "guest_Voronoi_volume_A3": 15.3, "largest_move_of_the_host_A": 0.12, "guest_Bader_charge_e": 1.51, "segregation_energy_eV": -0.89}}, {"form": "in place of Ru, 1.0 Å from the plane", "such_places_per_nm2": 1.89, "r²SCAN": {"site_without_the_guest": {"neighbours": "1 N at a mean 2.49 Å, 9 Ru at a mean 2.68 Å and 1 Si at a mean 2.62 Å", "Voronoi_volume_A3": 14.9}, "guest_to_neighbours_A": {"N": [2.24], "Ru": [2.49, 2.6, 2.72, 2.73, 2.74, 2.85, 2.87, 2.87, 2.94], "Si": [2.66]}, "guest_Voronoi_volume_A3": 15.3, "largest_move_of_the_host_A": 0.17, "guest_Bader_charge_e": 1.49, "segregation_energy_eV": -0.85}}, {"form": "in place of Ru, 1.0 Å from the plane (the roomiest site)", "such_places_per_nm2": 1.89, "r²SCAN": {"site_without_the_guest": {"neighbours": "9 Ru at a mean 2.66 Å, 4 N at a mean 3.35 Å and 2 Si at a mean 3.29 Å", "Voronoi_volume_A3": 15.1}, "guest_off_that_site_A": 0.44, "guest_to_neighbours_A": {"N": [2.45, 2.88], "Ru": [2.58, 2.58, 2.73, 2.77, 2.78, 2.81, 2.93, 2.95, 3.0], "Si": [2.91, 3.29, 3.53, 3.63]}, "guest_Voronoi_volume_A3": 15.1, "largest_move_of_the_host_A": 0.29, "guest_Bader_charge_e": 1.49, "segregation_energy_eV": -0.8}}, {"form": "in place of Ru, 0.9 Å from the plane", "such_places_per_nm2": 1.89, "r²SCAN": {"site_without_the_guest": {"neighbours": "2 N at a mean 2.61 Å, 2 Si at a mean 2.66 Å and 9 Ru at a mean 2.70 Å", "Voronoi_volume_A3": 13.4}, "guest_to_neighbours_A": {"N": [2.26, 2.56], "Ru": [2.53, 2.64, 2.67, 2.68, 2.69, 2.76, 2.79, 2.83, 2.98], "Si": [2.62, 2.69]}, "guest_Voronoi_volume_A3": 13.3, "largest_move_of_the_host_A": 0.22, "guest_Bader_charge_e": 1.48, "segregation_energy_eV": -0.78}}, {"form": "in place of Ru, 1.0 Å from the plane (the tightest site)", "such_places_per_nm2": 1.89, "r²SCAN": {"site_without_the_guest": {"neighbours": "1 N at a mean 2.09 Å, 1 Si at a mean 2.44 Å and 9 Ru at a mean 2.68 Å", "Voronoi_volume_A3": 12.8}, "guest_to_neighbours_A": {"N": [1.95], "Si": [2.52], "Ru": [2.57, 2.63, 2.64, 2.65, 2.68, 2.85, 2.85, 2.86, 2.97]}, "guest_Voronoi_volume_A3": 13.2, "largest_move_of_the_host_A": 0.13, "guest_Bader_charge_e": 1.54, "segregation_energy_eV": -0.73}}, {"form": "in place of Ru, 3.1 Å from the plane", "such_places_per_nm2": 1.89, "r²SCAN": {"site_without_the_guest": {"neighbours": "12 Ru at a mean 2.67 Å", "Voronoi_volume_A3": 13.4}, "guest_to_neighbours_A": {"Ru": [2.55, 2.62, 2.67, 2.69, 2.69, 2.7, 2.7, 2.71, 2.74, 2.74, 2.75, 2.77]}, "guest_Voronoi_volume_A3": 13.8, "largest_move_of_the_host_A": 0.09, "guest_Bader_charge_e": 1.47, "segregation_energy_eV": -0.47}}, {"form": "in place of Ru, 3.1 Å from the plane", "such_places_per_nm2": 1.89, "r²SCAN": {"site_without_the_guest": {"neighbours": "12 Ru at a mean 2.65 Å", "Voronoi_volume_A3": 13.2}, "guest_to_neighbours_A": {"Ru": [2.54, 2.55, 2.56, 2.67, 2.67, 2.68, 2.7, 2.71, 2.71, 2.72, 2.72, 2.74]}, "guest_Voronoi_volume_A3": 13.4, "largest_move_of_the_host_A": 0.06, "guest_Bader_charge_e": 1.46, "segregation_energy_eV": -0.46}}, {"form": "in place of Ru, 3.1 Å from the plane", "such_places_per_nm2": 1.89, "r²SCAN": {"site_without_the_guest": {"neighbours": "12 Ru at a mean 2.67 Å", "Voronoi_volume_A3": 13.5}, "guest_to_neighbours_A": {"Ru": [2.49, 2.66, 2.67, 2.68, 2.69, 2.7, 2.71, 2.72, 2.74, 2.74, 2.76, 2.79]}, "guest_Voronoi_volume_A3": 13.8, "largest_move_of_the_host_A": 0.1, "guest_Bader_charge_e": 1.46, "segregation_energy_eV": -0.43}}, {"form": "in place of Ru, 1.1 Å from the plane", "such_places_per_nm2": 1.89, "r²SCAN": {"site_without_the_guest": {"neighbours": "1 N at a mean 2.23 Å, 1 Si at a mean 2.38 Å and 9 Ru at a mean 2.69 Å", "Voronoi_volume_A3": 13.0}, "guest_to_neighbours_A": {"N": [2.21], "Ru": [2.44, 2.6, 2.62, 2.64, 2.66, 2.76, 2.82, 2.82, 2.87], "Si": [2.53, 2.96, 3.0]}, "guest_Voronoi_volume_A3": 13.1, "largest_move_of_the_host_A": 0.1, "guest_Bader_charge_e": 1.46, "segregation_energy_eV": -0.41}}, {"form": "in place of Ru, 3.0 Å from the plane", "such_places_per_nm2": 1.89, "r²SCAN": {"site_without_the_guest": {"neighbours": "12 Ru at a mean 2.67 Å", "Voronoi_volume_A3": 13.4}, "guest_to_neighbours_A": {"Ru": [2.49, 2.55, 2.64, 2.66, 2.68, 2.71, 2.72, 2.74, 2.74, 2.75, 2.76, 2.78]}, "guest_Voronoi_volume_A3": 13.6, "largest_move_of_the_host_A": 0.08, "guest_Bader_charge_e": 1.47, "segregation_energy_eV": -0.37}}, {"form": "in place of Ru, 3.1 Å from the plane", "such_places_per_nm2": 1.89, "r²SCAN": {"site_without_the_guest": {"neighbours": "12 Ru at a mean 2.67 Å", "Voronoi_volume_A3": 13.4}, "guest_to_neighbours_A": {"Ru": [2.52, 2.62, 2.67, 2.68, 2.68, 2.68, 2.69, 2.69, 2.72, 2.74, 2.75, 2.78]}, "guest_Voronoi_volume_A3": 13.6, "largest_move_of_the_host_A": 0.06, "guest_Bader_charge_e": 1.46, "segregation_energy_eV": -0.34}}, {"form": "in place of Ru, 3.1 Å from the plane", "such_places_per_nm2": 1.89, "r²SCAN": {"site_without_the_guest": {"neighbours": "12 Ru at a mean 2.65 Å", "Voronoi_volume_A3": 13.1}, "guest_to_neighbours_A": {"Ru": [2.49, 2.59, 2.62, 2.63, 2.66, 2.67, 2.67, 2.69, 2.7, 2.72, 2.76, 2.79]}, "guest_Voronoi_volume_A3": 13.4, "largest_move_of_the_host_A": 0.08, "guest_Bader_charge_e": 1.45, "segregation_energy_eV": -0.23}}, {"form": "in place of Ru, 3.1 Å from the plane", "such_places_per_nm2": 1.89, "r²SCAN": {"site_without_the_guest": {"neighbours": "12 Ru at a mean 2.65 Å", "Voronoi_volume_A3": 13.2}, "guest_to_neighbours_A": {"Ru": [2.47, 2.59, 2.63, 2.65, 2.66, 2.66, 2.68, 2.71, 2.73, 2.74, 2.77, 2.78]}, "guest_Voronoi_volume_A3": 13.4, "largest_move_of_the_host_A": 0.09, "guest_Bader_charge_e": 1.44, "segregation_energy_eV": -0.13}}, {"form": "in place of Ru, 3.0 Å from the plane", "such_places_per_nm2": 1.89, "r²SCAN": {"site_without_the_guest": {"neighbours": "12 Ru at a mean 2.66 Å", "Voronoi_volume_A3": 13.3}, "guest_to_neighbours_A": {"Ru": [2.51, 2.57, 2.66, 2.7, 2.7, 2.7, 2.71, 2.71, 2.71, 2.71, 2.71, 2.73]}, "guest_Voronoi_volume_A3": 13.5, "largest_move_of_the_host_A": 0.11, "guest_Bader_charge_e": 1.45, "segregation_energy_eV": -0.05}}, {"form": "in place of Ru, 3.0 Å from the plane", "such_places_per_nm2": 0.63, "r²SCAN": {"site_without_the_guest": {"neighbours": "12 Ru at a mean 2.67 Å", "Voronoi_volume_A3": 13.5}, "guest_to_neighbours_A": {"Ru": [2.61, 2.62, 2.62, 2.69, 2.7, 2.7, 2.72, 2.72, 2.72, 2.77, 2.77, 2.77]}, "guest_Voronoi_volume_A3": 13.9, "largest_move_of_the_host_A": 0.07, "guest_Bader_charge_e": 1.44, "segregation_energy_eV": 0.13}}], "lowest_form": {"segregation_energy_eV": {"r²SCAN": -1.19, "PBEsol": -1.15, "RPBE": -1.12}, "agreement": "The methods agree on the sign. In r²SCAN, PBEsol and RPBE the interface binds the guest. They span 0.07 eV, or 6% of the largest."}, "cohesion": {"method": "The cell is parted between its two materials by 13 Å of vacuum, with a dipole correction, and relaxed. The change in the work of separation is the guest's energy on the faces less that in its lowest form at the interface (Rice and Wang's measure), so a positive one strengthens it and a negative one embrittles it. This is ideal brittle parting, with no plasticity, and it matters only as far as the guest gathers there. r²SCAN relaxed 6 of the potential's forms on the faces. The two materials stay joined at the cell's second interface.", "lab_check": "This sort missed its lab check, of the sign of a guest's effect on adhesion. With the guest in the lowest form that counted on either face, r²SCAN (in some cases r²SCAN+rVV10) had the right sign in 12 of 13 cases where it lowers a measured adhesion, and in 6 of 11 where it raises one (3 of 11 before we found values on oxides' faces unsound, and stopped counting them). With the guest kept on the wire's face those were 9 of 13 and 9 of 11. Most of the measurements are loose, and a bare face can be far more reactive than a real one.", "doubts": ["Some of these results are doubtful; see the notes after them."], "with_the_guest_on_the_face_of_the_wire": {"form": "in place of Ru, 2.0 Å beneath the outermost plane of the face of Ru", "r²SCAN": {"site_without_the_guest": {"neighbours": "12 Ru at a mean 2.66 Å", "Voronoi_volume_A3": 13.2}, "guest_to_neighbours_A": {"Ru": [2.54, 2.54, 2.55, 2.71, 2.71, 2.72, 2.72, 2.72, 2.72, 2.72, 2.72, 2.72]}, "guest_Voronoi_volume_A3": 13.5, "largest_move_of_the_host_A": 0.04, "guest_Bader_charge_e": 1.47, "change_in_work_function_eV": -0.05, "segregation_energy_eV": -0.58}, "change_in_work_of_separation_eV_per_guest": {"r²SCAN": 0.62, "PBEsol": 0.64, "RPBE": 0.61}, "at_this_coverage": {"r²SCAN": {"J_m2": 0.06, "percent_of_the_clean_work": 2.4}}, "agreement": "The methods agree on the sign. In r²SCAN, PBEsol and RPBE it raises the work of separation of the interface. They span 0.03 eV, or 5% of the largest."}, "with_the_guest_on_the_face_of_the_other_material": {"form": "added, 0.2 Å beyond the outermost plane of the face of Si3N4", "r²SCAN": {"guest_to_neighbours_A": {"N": [1.98, 2.01, 2.09], "Si": [2.54, 2.77, 3.09, 3.12]}, "largest_move_of_the_host_A": 1.31, "guest_Bader_charge_e": 1.89, "change_in_work_function_eV": -0.25, "segregation_energy_eV": -0.38}, "change_in_work_of_separation_eV_per_guest": {"r²SCAN": 0.81, "PBEsol": 0.44, "RPBE": 0.75}, "at_this_coverage": {"r²SCAN": {"J_m2": 0.08, "percent_of_the_clean_work": 3.1}}, "agreement": "The methods agree on the sign. In r²SCAN, PBEsol and RPBE it raises the work of this parting, which isn't the easiest. They span 0.37 eV, or 46% of the largest."}, "notes_on_the_results": {"doubts": ["So its faces are metastable, and the value of a guest that disturbs them is unsure by up to about 0.7 eV.", "The bare Si3N4 is rough and soft. "]}}, "structure": {"about": "The lowest form at the interface, relaxed in r²SCAN, in Å, from the guest outwards. The interface is normal to z.", "cell": [[13.522, 0.0, 0.0], [-6.761, 11.71, 0.0], [0.0, 0.0, 24.551]], "atoms": "Ti 0.00 0.00 0.00; N -0.33 -0.98 1.71; Ru -1.31 -2.26 -0.27; Ru 2.63 0.01 -0.49; Ru -2.67 0.00 -0.52; Ru -1.44 2.35 -0.29; Ru 1.38 2.40 -0.29; Ru 1.47 -2.38 -0.37; Ru -0.02 1.55 -2.40; Ru 1.31 -0.79 -2.46; Ru -1.30 -0.80 -2.46; Si 0.35 -2.56 1.72; Si -0.74 -0.07 3.10; N -0.01 1.53 2.97; Si 2.90 -0.69 1.68; N 2.12 -2.31 1.77; Si -3.37 0.11 1.68; N 2.34 2.51 1.63; Si 1.75 1.71 3.04; Ru -0.01 -3.13 -2.38; Ru 2.65 1.60 -2.43; Ru -2.71 1.56 -2.45; N 2.45 0.12 3.15; N -2.46 0.11 3.16; N -2.01 3.10 1.63; Si -1.03 2.98 3.04; Ru -0.01 0.00 -4.54; Ru 3.94 2.29 -0.27; N -0.24 -0.94 4.53; Ru -0.02 4.62 -0.49; Ru -4.05 -2.26 -0.25; N -0.09 -3.45 3.13; Ru -4.13 2.22 -0.38; Ru -2.69 -3.09 -2.35; Ru 0.02 -4.74 -0.34; Ru 4.15 -2.35 -0.22; Ru -1.41 3.85 -2.45; Ru 1.34 3.89 -2.45; Ru 4.06 -0.80 -2.44; Ru 2.75 -3.17 -2.40; Ru -4.10 -0.81 -2.45; N -4.50 -1.23 1.62; N -4.38 1.61 1.76; N 4.64 -0.97 1.62; Si 3.29 -3.66 1.73; Si 0.48 -2.56 4.53; Si -3.72 3.26 1.71; Ru 2.69 0.00 -4.52; Ru -2.72 -0.01 -4.54; Ru -1.36 2.32 -4.56; Ru -1.35 -2.36 -4.54; Ru 1.33 2.33 -4.56; Ru 1.34 -2.37 -4.54; Ru -2.60 -4.62 -0.31; Ru 5.31 -0.04 -0.24; Ru -2.65 4.61 -0.28; N -0.01 4.38 3.15; Si 3.35 3.90 1.71; Si 0.45 5.18 1.68; Ru 2.63 4.80 -0.38; Si 2.96 -0.76 4.55; Ru -5.48 -0.09 -0.22; Ru 2.70 -4.84 -0.32; N 2.24 -2.37 4.52; N -2.21 -4.88 1.73; N 2.25 2.58 4.49; Si -3.49 0.12 4.55; N -2.04 2.98 4.49; N 2.29 -5.06 1.72; Si -1.11 -4.88 3.03; Si -0.73 -0.07 5.95; N 2.25 5.30 1.76; Ru 5.35 1.55 -2.35; Ru 4.05 3.90 -2.39; Ru -1.37 -5.46 -2.38; N -0.01 1.54 5.92; Ru -4.08 3.90 -2.39; Ru 1.35 -5.49 -2.39; Ru -5.49 1.52 -2.39; Si -5.03 -2.15 3.02; Si -3.92 -4.71 1.73; Si 1.75 1.73 5.93; N 2.48 0.12 5.98; N -2.50 0.10 5.99; Ru 4.04 2.34 -4.52; Ru -0.02 4.67 -4.52; Ru -0.01 -4.69 -4.50; Ru 4.06 -2.37 -4.50; N -4.52 -1.33 4.50; Si -6.15 1.28 1.73; Si 5.70 -0.96 3.02; Ru -4.07 -2.36 -4.51; N 4.32 -3.75 3.13; Ru -4.09 2.33 -4.52; N -4.36 -3.77 3.13; N -4.53 1.55 4.51; N 4.72 -0.93 4.50; N 4.34 3.96 3.11; Ru 5.40 -3.17 -2.34; N -4.28 4.09 3.11; Si -3.80 3.17 4.52; Si -1.05 2.97 5.93; Si 3.29 -3.80 4.54; Ru 1.32 -0.80 -6.68; N -0.03 -3.40 5.97; Ru -0.02 1.55 -6.70; Ru -1.36 -0.80 -6.69; Si 3.30 4.01 4.52; N -2.05 -4.84 4.52; Si 0.49 5.27 4.55; Ru 5.40 -0.01 -4.51; Ru -2.71 -4.67 -4.51; Ru 2.70 4.69 -4.53; Ru -2.73 4.67 -4.53; Ru 2.71 -4.71 -4.51; Ru -5.44 -0.01 -4.51; Ru 6.72 -0.77 -2.34; Ru 6.75 -2.35 -0.34; Ru -5.48 4.68 -0.34; Ru 4.07 -5.51 -2.36; Ru 5.47 -4.75 -0.24; N 2.24 -5.21 4.51; Ru -6.90 2.40 -0.31; Ru -0.02 -3.11 -6.66; Ru 2.69 1.56 -6.68; Ru -2.73 1.56 -6.67; N 2.25 5.45 4.51; N -0.02 4.41 5.98; N -0.25 -0.94 7.38; N -6.76 0.43 3.12; Si -3.80 -4.64 4.55; N -6.86 2.85 1.72; N 6.75 -2.36 2.91; Si -1.06 -4.84 5.94; Ru 2.68 -3.14 -6.66; Si 0.49 -2.55 7.40; Ru 1.35 3.89 -6.68; Si 6.07 -3.97 3.02; Ru 4.04 -0.79 -6.69; Ru -2.72 -3.14 -6.67; Ru -1.38 3.89 -6.70; Si -6.28 1.35 4.54; Ru -4.07 -0.80 -6.69; Si 2.96 -0.74 7.43; Si -5.02 -2.17 5.94; N 2.24 -2.36 7.43; N 2.25 2.58 7.37; Si -5.02 5.70 3.03; Ru -6.79 3.89 -2.38; Si -3.48 0.12 7.43; N -2.04 2.99 7.37; N -4.29 -3.78 5.98; N 4.28 -3.81 5.98; Si 5.71 -0.93 5.94; N 4.28 4.00 5.96; N 6.60 -4.88 1.62; N -4.28 4.03 5.95; Ru 5.39 -4.69 -4.51; Ru -5.43 4.67 -4.51; Ru 6.75 -2.35 -4.56; Ru -6.79 2.32 -4.51; Ru 4.02 3.88 -6.67; Ru 5.39 1.55 -6.67; Ru -4.06 3.88 -6.68; Ru 1.34 -5.46 -6.67; Ru -5.42 1.56 -6.67; Ru -1.38 -5.48 -6.66; N -4.51 -1.32 7.39; N 4.72 -0.92 7.38; Ru -0.02 -0.06 -8.83; N -6.99 2.96 4.52; N -4.52 1.54 7.43; Si -0.73 -0.07 8.81; Si -7.42 3.80 3.03; Si -3.81 3.16 7.39; N -0.02 1.55 8.82; Si 3.29 -3.79 7.43; Ru 6.74 -5.45 -2.44; Ru 8.13 -3.12 -2.34; Si 3.28 4.02 7.39; N -2.05 -4.81 7.39; N -6.79 0.50 5.98; Si 0.48 5.26 7.42; Ru 5.38 -3.14 -6.67; Si 1.74 1.73 8.80; Ru 2.67 -0.02 -8.76; Ru -2.71 0.01 -8.76; N -6.77 5.44 2.95; N 2.46 0.12 8.87; N -2.49 0.11 8.87; Ru 1.38 2.35 -8.84; Ru -1.38 -2.37 -8.84; Ru -1.40 2.35 -8.84; Ru 1.31 -2.34 -8.86; Ru 8.06 -4.60 -0.22; N 6.52 -4.83 4.50; N 6.75 -2.36 5.92; N 2.26 -5.23 7.38; Si -1.05 2.97 8.80; Si 6.03 -3.98 5.94; Ru -8.10 4.72 -0.33; N -0.01 -3.40 8.83; N 2.24 5.45 7.43; Ru 6.74 -0.78 -6.67; Ru 4.04 -5.48 -6.68; Si -3.81 -4.64 7.43; Si -5.02 5.64 5.94; Si -6.28 1.35 7.43; N -0.02 4.40 8.87; Ru -0.03 -4.68 -8.73; Ru 0.01 4.66 -8.76; Ru 4.00 -2.32 -8.79; Ru -4.06 -2.33 -8.82; Ru 4.06 2.33 -8.83; Ru -4.04 2.34 -8.86; Si -1.05 -4.83 8.81; N -0.20 -0.95 10.21; Ru -6.77 3.88 -6.66; Si -7.48 3.83 5.94; Ru -5.37 0.01 -8.79; Ru 5.37 -0.01 -8.82; Ru 2.71 -4.68 -8.81; Ru -2.74 -4.69 -8.81; Ru 2.69 4.64 -8.86; Ru -2.73 4.69 -8.84; Si -5.02 -2.17 8.82; Ru 8.10 -4.67 -4.51; Ru -8.13 4.68 -4.51; N -6.77 5.44 5.93; Si 5.70 -0.93 8.82; N -4.29 -3.78 8.87; N 4.28 -3.80 8.87; N 4.26 4.02 8.82; N -4.30 4.01 8.82; N -7.02 2.96 7.38; Si 0.51 -2.56 10.28; N 2.24 2.63 10.21; Si 2.93 -0.74 10.35; N -2.08 2.95 10.21; Si -3.47 0.14 10.35; N 2.26 -2.36 10.41; Ru -0.02 1.55 -10.81; Ru 8.11 -3.14 -6.67; Ru 6.74 -5.48 -6.69; N 6.51 -4.84 7.38; Ru -1.44 -0.86 -10.89; Ru 1.36 -0.77 -10.98; Ru 9.46 -5.40 -2.39; N -6.79 0.50 8.87; N -4.50 -1.26 10.22; N 4.66 -0.94 10.22; Ru -5.40 4.68 -8.74; Ru 6.75 -2.36 -8.78; Ru 2.78 1.51 -10.89; Ru -6.77 2.31 -8.81; Ru -0.03 -3.15 -10.92; N 6.75 -2.36 8.84; Ru 5.41 -4.72 -8.82; Si 6.03 -3.98 8.82; Ru -2.72 1.51 -10.98; Si -3.84 3.14 10.28; N -4.54 1.52 10.41; N -2.08 -4.83 10.22; Si 3.31 -3.80 10.35; Si 3.27 4.06 10.28; Si -5.01 5.63 8.81; Si 0.49 5.24 10.35; Ru 2.68 -3.12 -10.86; Si -0.65 -0.10 11.63; Ru -1.38 3.98 -10.89; N 2.25 -5.19 10.22; N -0.02 1.55 11.59; Ru 4.05 -0.79 -10.96; Ru -4.07 -0.81 -10.96; Ru 1.30 3.90 -10.98; Ru -2.81 -3.20 -10.94; Si 1.73 1.82 11.63; Si -3.81 -4.61 10.35; N 2.23 5.47 10.41; N 2.38 0.15 11.78; N -2.42 0.16 11.78; Si -1.13 2.92 11.63; N -0.06 -3.43 11.60; Ru 1.36 -5.44 -10.76; Ru -1.42 -5.48 -10.76; Si -7.50 3.83 8.81; Si -6.31 1.34 10.35; Ru -5.40 1.54 -10.86; Ru 4.06 3.88 -10.92; Ru -4.08 3.90 -10.92; Ru 5.49 1.50 -10.94; N -6.78 5.45 8.84; Ru 5.34 -3.08 -10.78; N -0.01 4.32 11.78; Si -1.06 -4.79 11.62; N -6.99 2.95 10.22; Ru 6.82 -0.78 -10.78; Ru 9.45 -5.49 -6.66; Ru -8.13 4.64 -8.74; Ru 4.04 -5.37 -10.94; Si -4.95 -2.06 11.68; Ru 8.09 -4.75 -8.79; Si 5.57 -0.93 11.68; N -4.15 -3.63 11.77; N 4.31 4.00 11.60; N -4.31 4.07 11.60; N 6.56 -4.87 10.22; N 4.33 -4.00 11.77; Ru -6.76 3.85 -10.76; N 6.74 -2.36 11.61; N -6.99 0.56 11.77; Si 6.09 -4.09 11.68; Si -4.98 5.62 11.62; Ru 8.07 -3.21 -10.78; Ru 6.73 -5.47 -10.96; Si -7.53 3.81 11.62; N -6.78 5.45 11.62; Ru 9.44 -5.50 -10.86"}, "run_times": ["relaxations with the learned potential PET-MAD, which propose the guest's sites, 3 runs (96 to 318 atoms): 115 to 1,495 s each on 16 vCPUs (AMD EPYC).", "r²SCAN relaxation, 4 runs (96 to 97 atoms): 80 to 1,680 s each on 8 vCPUs (AMD EPYC, Intel Xeon).", "r²SCAN single point, with a search for lower electronic states, in the DFT code, 2 runs (96 atoms): 664 to 1,200 s each on 8 vCPUs (AMD EPYC).", "PBEsol stresses of the perfect crystal, for its lattice, in the DFT code (2 atoms): 13 s on 16 vCPUs (AMD EPYC).", "PBEsol single point, with a search for lower electronic states, in the DFT code, 2 runs (96 atoms): 517 to 578 s each on 8 vCPUs (AMD EPYC).", "RPBE stresses of the perfect crystal, for its lattice, in the DFT code (2 atoms): 13 s on 16 vCPUs (AMD EPYC).", "RPBE single point, with a search for lower electronic states, in the DFT code, 2 runs (96 atoms): 588 to 621 s each on 8 vCPUs (AMD EPYC).", "r²SCAN relaxation (318 atoms): 439 s on 16 vCPUs (Intel Xeon).", "r²SCAN relaxation, 31 runs (318 to 319 atoms): 18 to 131 s each on one H100.", "r²SCAN single point, with a search for lower electronic states, in the DFT code, 2 runs (318 atoms): 98 to 161 s each on one H200.", "r²SCAN single point, with a search for lower electronic states, in the DFT code, 21 runs (318 to 319 atoms): 103 to 263 s each on one H100.", "PBEsol single point, with a search for lower electronic states, in the DFT code, 4 runs (318 to 319 atoms): 57 to 90 s each on one H100.", "PBEsol single point, with a search for lower electronic states, in the DFT code, 2 runs (318 atoms): 62 to 79 s each on one H200.", "RPBE single point, with a search for lower electronic states, in the DFT code, 4 runs (318 to 319 atoms): 58 to 110 s each on one H100.", "RPBE single point, with a search for lower electronic states, in the DFT code, 2 runs (318 atoms): 68 to 84 s each on one H200.", "r²SCAN relaxation (318 atoms): 30 s on one H200."]}